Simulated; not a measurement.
{"formula": "BaAg2AuIn", "space_group": "Imm2", "property": "plasma frequency and Fermi velocity", "method": {"name": "r²SCAN", "program": "The DFT code and BoltzTraP2 26.3.1", "known_error": "In our tests on 28 metals, its plasma frequencies missed the measured ones by 13% in the median and were mostly too high, most of all in the magnets Fe and FeSn, at 1.7 and 2.6 times the measured."}, "notes": ["BoltzTraP2 interpolated the bands from 278 irreducible k-points. The sums over the Fermi surface are at 300 K, without spin–orbit coupling. The plasma frequency is Drude's, unscreened. All electrons are taken to have one mean free path λ, which isn't calculated. Correlations that make electrons heavier are left out."], "structure": {"cell": {"a": 4.463, "b": 4.587, "c": 12.429}, "sites": [["Ba", "2a", 0, 0, 0], ["Ag", "2a", 0, 0, 0.3813], ["Ag", "2b", 0, 0.5, 0.7438], ["Au", "2a", 0, 0, 0.6054], ["In", "2b", 0, 0.5, 0.2463]], "relaxed_in": "r²SCAN", "starting_structure": "a calculated one from the Alexandria database"}, "values": {"plasma_frequency_eV": 4.88, "rms_fermi_velocity_1e5_m_per_s": 8.01, "resistivity_times_mean_free_path_1e-16_ohm_m2": 17.0, "lowest_plasma_frequency_eV": 4.01, "highest_plasma_frequency_eV": 5.34, "resistivity_times_mean_free_path_along_best_axis_1e-16_ohm_m2": 14.4, "resistivity_times_mean_free_path_along_worst_axis_1e-16_ohm_m2": 23.9}, "ground_state": {"method": "r²SCAN", "program": "dft", "energy_above_hull_meV_per_atom": 37, "magnetic_order": "none"}, "notes_on_the_results": {"notes": ["The plasma frequency is 5.34 eV along b, 5.20 along a and 4.01 along c, with a root mean square of 4.88. On their own k-mesh, these sums have 0.36 states per eV and atom at the Fermi level.", "The resistivity times λ is 14.4 × 10⁻¹⁶ Ω m² along b, 15.2 along a and 23.9 along c, with a harmonic mean of 17.0."]}, "run_times": {"this_property": ["r²SCAN single point with band energies, 2 runs (5 atoms, 432 k-points): 24 s (bands at 110 k-points) and 47 s (bands at 278 k-points) on 4 vCPUs (AMD EPYC).", "r²SCAN single point with band energies (5 atoms, 432 k-points, bands at 320 k-points): 15 s on 16 vCPUs (AMD EPYC).", "BoltzTraP2, band interpolation and Boltzmann transport, 2 runs (5 atoms, 4 bands): 11 s (278 irreducible k-points) and 12 s (110 irreducible k-points) on 4 vCPUs (AMD EPYC).", "Together these used 10 vCPU-minutes."]}}